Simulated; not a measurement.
{"formula": "GdTiO3", "space_group": "Pnma", "property": "surface energy and work function", "of": {"face": "(1 0 0)", "termination": "2 O, with Gd at 0.70 Å beneath it as cut"}, "method": {"name": "r²SCAN on a slab", "program": "dft", "known_error": "In our r²SCAN tests on four faces of Fe and Ni, work functions were 0.25 to 1.0 eV too low, and Fe's mean surface energy matched measurement; other magnets' are untested."}, "notes": ["The slab was started in the crystal's magnetic order, and no other was tried at the face.", "The surface stress is rough: in our test on one face of a metal, it went from 0.8 to 1.9 N/m with the mesh and the thickness.", "The moments are sizes, for each element's outermost atoms, however deep those lie. Each is within a sphere whose radius is about 0.4 of its atom's shortest bond, so a change in that bond at the face changes the value by that alone.", "The cut breaks 14.6 Gd–O (2.36 to 2.52 Å) and 9.7 Ti–O (2.07 Å) bonds per nm², for the two new faces together.", "The slab's atoms weren't shaken in DFT, so any distortion that orders the orbitals at the face may have been missed. In our tests with a U on six faces whose ions have a choice of orbitals, shaking lowered two surface energies, by 12 and 23%.", "The slab is bare and stoichiometric. A learned potential (PET-OMat, with Tb for Gd) chose its cut and starting positions, from which r²SCAN relaxed it. A reconstruction may have been missed, and no other thickness was tried.", "The remaining notes are on the crystal's structure and ground state.", "r²SCAN can choose the wrong magnetic order, or give one to a crystal that really has none."], "caution": "Some of these results are doubtful; see the notes after them.", "structure": {"cell": {"a": 5.715, "b": 7.652, "c": 5.371}, "sites": [["Gd", "4c", 0.0729, 0.25, 0.4786], ["Ti", "4a", 0, 0, 0], ["O", "4c", 0.4665, 0.25, 0.612], ["O", "8d", 0.1951, 0.5536, 0.6943]], "relaxed_in": "r²SCAN", "starting_structure": "a calculated one from the Materials Project", "slab": {"atoms": 40, "thickness_A": 11.4, "surface_cell": {"a": 5.37, "b": 7.65, "gamma": 90.0}}}, "values": {"surface_energy_J_per_m2": 1.33, "work_function_eV": 3.04, "tensile_surface_stress_averaged_over_directions_N_per_m": 1.4, "outer_atoms_move_out_from_slab_middle_A": {"O": -0.22}, "moment_within_spheres_of_topmost_atoms_μB": {"Gd": 6.78, "Ti": 0.47}, "their_moment_within_spheres_in_the_crystal_μB": {"Gd": 6.8, "Ti": 0.62}}, "ground_state": {"method": "r²SCAN", "program": "dft", "energy_above_hull_meV_per_atom": 2, "magnetic_order": "ferrimagnetic"}, "notes_on_the_results": {"notes": ["The slab has a gap of 0.13 eV, at whose middle the Fermi level is taken.", "In r²SCAN+U (U = 1.4 eV on Ti) the crystal has a gap of 1.10 eV. Here it's relaxed and cut without the U, since our slabs can't be started from the orbitals that it fills with one. The slab's d or f electrons may still have settled in other orbitals than the crystal's, which isn't checked directly.", "The remaining notes are on the crystal's structure and ground state.", "Without a U, the gap in r²SCAN of a compound with moments on an open d shell can be several times too narrow."]}, "run_times": {"this_property": ["The learned potential PET-OMat, first guess at the structure, which DFT may not use (20 atoms): 13 s on 4 vCPUs (AMD EPYC).", "The learned potential PET-OMat, screening and relaxations of candidate slabs, 4 runs: from 2.3 min (at most 96 atoms, 1 face) to 4.8 min (at most 96 atoms, 11 faces) on 16 vCPUs (AMD EPYC), summing to 13 min.", "r²SCAN relaxation in a fixed cell, 3 runs (40 atoms, spin-polarised, cell with vacuum): from 15 min (35 k-points, 6 steps) to 27 min (35 k-points, 13 steps) on 16 vCPUs (AMD EPYC), summing to 68 min.", "r²SCAN single point, 6 runs (spin-polarised): from 1.9 min (20 atoms, 1,040 k-points) to 11 min (40 atoms, 80 k-points, cell with vacuum) on 16 vCPUs (AMD EPYC), summing to 34 min.", "r²SCAN single point with band energies, 2 runs (40 atoms, bands at 22 k-points, spin-polarised, cell with vacuum): 14 min (88 k-points) and 17 min (80 k-points) on 16 vCPUs (AMD EPYC).", "Together these used 39 vCPU-hours.", "These runs were for 3 cuts of its faces together."]}}